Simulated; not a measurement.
{"property": "core-level binding energies and their shifts (XPS)", "surface": "Si(100)-(2×1), with one NH₂ and one H on each dimer, and every NH₂ on the same side of the row", "species": "H2O2 (hydrogen peroxide), after a reaction on the surface. It is split into H2O (with no bond to the surface) and O (bonded to the surface's Si). Within the adsorbate 1 O–O and 1 O–H bonds opened and 1 O–H bond formed. Within the slab 1 Si–Si bond opened.", "structure_from": "r²SCAN+rVV10 in our DFT code relaxed it, after a search with a learned potential. That search was for the whole adsorbate and met this product on the way, so other products may lie lower, and the barrier to it wasn't calculated. In that functional it lies at -5.99 eV from the clean slab and the free adsorbate.", "series": ["Core levels of the products of the adsorption of oxidants on Si(100)-(2×1), with one NH₂ and one H on each dimer, and every NH₂ on the same side of the row, changing the oxidant", "Core levels of the products of the adsorption of H2O2 on Si(100), changing how the surface is ended"], "slab": "The slab was cut from the bulk crystal, with 7 atomic layers and an H-capped back. The lowest 2 layers and their H are held. The top's arrangement is the lowest in DFT of several that annealing with the learned potential PET-MAD-S proposed. Here its cell has 56 Si, 30 H, 4 N and 2 O in all, on 1.18 nm², which makes 0.85 of the added species per nm².", "definition": "A binding energy is the energy that takes one electron out of that atom's core shell, with the other electrons relaxed and the nuclei held, as in the main line of an X-ray photoelectron spectrum (XPS). It counts from the clean face's vacuum level, with the substrate's own lines held where they are on the clean face, as spectra are aligned in practice. A measured spectrum counts from the sample's Fermi level, and so lies several eV lower, so it's the distances between the lines here, the substrate's included, that compare with one. A shift is this line less the other, so that a positive one is a higher binding energy. Its initial-state part is the change in the depth of the shell's Kohn–Sham level without a hole, and its final-state part is the rest, which is negative where the hole is better screened. Satellites, multiplets and vibrations are left out.", "method": "Plane-wave PAW DFT in VASP 6.6.1, in r²SCAN, HSE06 and PBEsol, all on that one structure, with a cutoff of 450 eV, real-space projectors, Gaussian smearing of 0.05 eV, a shifted 2×2 mesh, and the Coulomb kernel cut off across the vacuum. The PAW files are Si_GW, H, N_GW and O. Each energy is the difference of two self-consistent total energies, with and without the hole (ΔSCF). The hole is spherical and has no spin, and the rest of the core is frozen. The runs have no spin. The electron leaves the slab. Our own classical correction turns the thin slab, with a hole in every cell, into a thick solid with one hole. It treats the hole as a charge in a layered dielectric (after Komsa and Pasquarello, Phys. Rev. Lett. 110, 095505, 2013), whose permittivity is the slab's own answer to a field in r²SCAN. With a hole the bands' fillings are held, with few or no empty bands, so VASP's warnings of too few bands and of their order are expected. The energy is minimised until a step gains under 3 meV, or for at most 16 steps (twice, if those still gain over 30), in PBEsol from the ground state's orbitals, and then in each other functional from the last one's. That aims at the state which grows out of the ground state, though where the hole pulls an empty level down, electrons can drift into it. HSE06 took one point of that mesh, plus r²SCAN's change from there to the whole mesh. Charges are Bader's, from critic2, and count the hole's own. They're only a rough guide to a shift, since a hole makes its atom's basin swell, and the border between two atoms of one element moves easily. So a species' gain of Bader electrons overstates what the hole draws from the slab, most of all where its atom is bonded to the surface. A bond here is a distance within about 0.4 Å of the sum of two covalent radii.", "scale": "The calculation gives only differences, so each functional is made to match one measured line of each element, which no shift depends on: O 1s at 539.9 eV in H2O gas (as given by Ozaki et al., 2016); Si 2p3/2 at 107.1 eV in SiH4 gas (our estimate from the 107.3 eV that Ozaki et al., 2016 give for Si 2p, which we take for the doublet's centre).", "known_errors": "Our lab check was on bare and ended faces of Si, Ge, diamond and SiC, small organic molecules on Si and Ge, and bare III–V faces. r²SCAN missed 31 measured shifts between two lines of one element in one sample by 0.12 eV on average, or 25% of their mean size (HSE06 by 0.12 eV and PBEsol by 0.14 eV), and by 0.6 at most, and had the right sign in 24 of the 25 of 0.2 eV or more. It missed 6 distances between lines of unlike elements by 0.17 eV on average, or 0.06% (HSE06 by 0.16 eV and PBEsol by 0.24 eV), and by 0.3 at most. In a change of those from one species or surface to another it missed by 0.23 eV, or 25% of the changes' mean size. That met our own marks. On the molecules by which we chose the PAW files, r²SCAN's shifts differed on average from those of all-electron PySCF, whose whole core relaxes, by 0.03 eV for O (2%; 8 molecules; 0.05 eV in the final-state part alone) and 0.18 eV for Si (7%; 6 molecules; 0.11 eV in the final-state part alone). In tests on a few insulators and semiconductors, a line moved by 0.03 eV on average and 0.16 at most with the holes twice as far apart, at the same coverage (21 holes, in PBEsol); by 0.03 eV on average and 0.10 at most with a thicker slab (9 holes, in PBEsol); by 0.01 eV on average and 0.08 at most with a finer k-mesh (15 holes, in PBEsol); by 0.03 eV on average and 0.13 at most with a cutoff of 600 eV and exact projectors (9 holes, in r²SCAN). No shift of a surface species from a free molecule was checked against measurements, and such a one also has the error of the face's vacuum level. The lines are for this coverage, and include the field of the species in the other cells. In three PBEsol tests outside metals, a quarter of the coverage moved a line by 0.14 to 0.37 eV, or 14 to 27% of the species' change to the vacuum level. A line also depends on its structure: bonds 0.02 Å shorter moved one molecule's Hf 4f by 0.22 eV.", "substrate": {"about": "Its own lines are of a hole on one atom near the clean slab's middle, which is only 6 Å under its outermost atoms, moved by their initial-state shifts to the mean of that element's atoms there.", "binding_energy_eV": {"Si 2p3/2": {"r²SCAN": 103.25, "HSE06": 103.36, "PBEsol": 103.39}}, "standard_deviation_of_those_atoms'_levels_in_r²SCAN_eV": {"Si": 0.16}, "electronic_permittivity_in_the_slab's_middle_in_r²SCAN": 11.4, "change_of_the_vacuum_level_from_the_clean_face's_in_r²SCAN_eV": 0.46}, "lines": [{"line": "O 1s", "atom": "O1", "which_is": "O, bonded to 2 Si of the surface", "atoms_like_it_with_itself": 1, "bond_lengths_ang": {"surface Si": [1.66, 1.66]}, "height_over_the_clean_face's_outermost_heavy_atom_ang": -1.0, "binding_energy_eV": {"r²SCAN": 535.52, "HSE06": 535.47, "PBEsol": 535.55}, "shifts": [{"from": "free H2O2's O bonded to H and O", "eV": {"r²SCAN": -5.35, "HSE06": -5.43, "PBEsol": -5.42}, "initial-state_part_in_r²SCAN_eV": -1.79, "final-state_part_in_r²SCAN_eV": -3.56}], "in_r²SCAN": {"bader_charge_without_and_with_the_hole_e": [-1.63, -0.95], "species'_gain_of_bader_electrons_with_the_hole": 0.31, "correction_for_the_hole's_images_already_included_eV": 2.44}}, {"line": "O 1s", "atom": "O2", "which_is": "O in H2O (which has no bond to the surface), bonded to 2 H", "atoms_like_it_with_itself": 1, "bond_lengths_ang": {"H": [0.96, 0.98]}, "hydrogen_bonds": ["accepted from N, 2.06 Å from the H", "donated to N, 1.91 Å from the H"], "height_over_the_clean_face's_outermost_heavy_atom_ang": 1.5, "binding_energy_eV": {"r²SCAN": 536.52, "HSE06": 536.5, "PBEsol": 536.45}, "shifts": [{"from": "free H2O2's O bonded to H and O", "eV": {"r²SCAN": -4.35, "HSE06": -4.39, "PBEsol": -4.52}, "initial-state_part_in_r²SCAN_eV": -2.68, "final-state_part_in_r²SCAN_eV": -1.67}], "in_r²SCAN": {"bader_charge_without_and_with_the_hole_e": [-1.29, -0.8], "species'_gain_of_bader_electrons_with_the_hole": 0.18, "correction_for_the_hole's_images_already_included_eV": 3.01}}, {"line": "Si 2p3/2", "atom": "Si3", "which_is": "surface Si bonded to H and 2 Si, and to O of the species", "atoms_like_it_with_itself": 1, "bond_lengths_ang": {"H": [1.5], "Si": [2.35, 2.35], "species O": [1.66]}, "height_over_the_clean_face's_outermost_heavy_atom_ang": -1.6, "binding_energy_eV": {"r²SCAN": 104.57, "HSE06": 104.64, "PBEsol": 104.55}, "shifts": [{"from": "the substrate's own line", "eV": {"r²SCAN": 1.32, "HSE06": 1.28, "PBEsol": 1.16}, "initial-state_part_in_r²SCAN_eV": 0.66, "final-state_part_in_r²SCAN_eV": 0.66}], "in_r²SCAN": {"bader_charge_without_and_with_the_hole_e": [1.47, 0.49], "correction_for_the_hole's_images_already_included_eV": 2.38}}, {"line": "Si 2p3/2", "atom": "Si4", "which_is": "surface Si bonded to N and 2 Si, and to O of the species", "atoms_like_it_with_itself": 1, "bond_lengths_ang": {"N": [1.71], "Si": [2.35, 2.38], "species O": [1.66]}, "height_over_the_clean_face's_outermost_heavy_atom_ang": -1.5, "binding_energy_eV": {"r²SCAN": 104.72, "HSE06": 104.79, "PBEsol": 104.7}, "shifts": [{"from": "the substrate's own line", "eV": {"r²SCAN": 1.48, "HSE06": 1.43, "PBEsol": 1.31}, "initial-state_part_in_r²SCAN_eV": 0.73, "final-state_part_in_r²SCAN_eV": 0.75}], "in_r²SCAN": {"bader_charge_without_and_with_the_hole_e": [1.72, 0.86], "correction_for_the_hole's_images_already_included_eV": 2.4}}], "agreement_of_the_functionals": {"shifts_whose_sign_they_agree_on": 4, "shifts_whose_sign_they_disagree_on": 0, "their_mean_span": "0.14 eV, or 5% of the shifts' mean size"}, "clean_face's_top_atoms'_binding_energies_in_r²SCAN_eV": ["Si bonded to N and 3 Si, 1.7 Å deep: 103.94", "Si bonded to H and 3 Si, 1.7 Å deep: 103.53", "Si bonded to 4 Si, 2.9 Å deep: 103.11"], "structure": {"about": "In Å, with z along the outward normal. The atoms with lines are numbered, and the rest of the species and the slab's nearest atoms follow.", "cell_ang": [[10.872, 0.0, 0.0], [0.0, 10.872, 0.0], [0.0, 0.0, 23.0]], "atoms": ["O1 0.00 0.00 0.00", "O2 -1.81 -0.46 2.49", "Si3 1.09 -1.09 -0.61", "Si4 -1.06 1.15 -0.56", "H -2.53 -0.93 2.01", "H -1.01 -0.66 1.99", "H 1.73 -1.74 0.58", "N -1.57 1.99 0.85", "N -4.05 -1.46 0.97", "H -1.89 1.41 1.63", "H -4.57 -0.59 1.06", "Si 2.68 0.06 -1.91", "Si -0.07 -2.68 -1.90", "Si 0.07 2.67 -1.95", "Si -2.66 -0.04 -1.85", "H -2.11 2.83 0.76", "H -4.58 -2.19 1.43", "Si -3.60 -1.86 -0.68", "H 0.45 3.44 1.27", "H -1.53 -3.94 0.72"]}, "run_times": ["the ground state of a slab in VASP, in PBEsol and then r²SCAN, with its answer to a field (92 atoms): 564 s on 16 vCPUs (AMD EPYC).", "the ground state of a slab in VASP, in PBEsol and then r²SCAN and then HSE06 (92 atoms): 459 s on 16 vCPUs (AMD EPYC).", "a core hole of a slab in VASP, in PBEsol and then r²SCAN, 4 runs (92 atoms): 229 to 406 s each on 16 vCPUs (AMD EPYC).", "a core hole of a slab in VASP, in PBEsol and then r²SCAN and then HSE06, 4 runs (92 atoms): 262 to 450 s each on 16 vCPUs (AMD EPYC)."]}